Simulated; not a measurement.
{"formula": "SrLa2GaN", "space_group": "P4/mmm", "property": "relaxed structure and formation energy", "method": {"name": "r²SCAN+rVV10", "program": "dft"}, "notes": ["A learned potential took the relaxation's first steps, and DFT finished it. No distortion of lower symmetry was looked for, except any that an order of spins or orbitals brings, so the crystal may be unstable against one.", "The hull is built from a list of measured and predicted phases of these elements, in the same method. Most of those were relaxed by a learned potential and then loosely by DFT, which in a few left the potential's cell as it was.", "The states at the Fermi level are averaged over about 0.1 eV.", "Our list of phases has no other structure of this formula, so none was compared."], "values": {"formation_energy_eV_per_atom": -0.863, "energy_above_hull_meV_per_atom": 54, "cohesive_energy_eV_per_atom": 4.51, "band_gap_eV": 0.0, "states_at_fermi_level_per_eV_per_atom": 0.53, "unenhanced_sommerfeld_coefficient_mJ_per_K2_per_mol_of_atoms": 1.24, "density_g_per_cm3": 5.69, "volume_Å3_per_atom": 26.23, "magnetic_order": "none", "dimensions_of_bonding": 3, "is_polar": false, "nearest_neighbours_Å": {"La–N": 2.53, "Sr–N": 2.57, "Sr–Ga": 3.57}, "neighbours": {"Sr": "2 N at 2.57 Å (180° apart), 4 Ga at 3.57 Å and 8 La at 3.60 Å", "La": "2 N at 2.53 Å (180° apart), 4 La at 3.57 Å, 4 Sr at 3.60 Å and 4 Ga at 3.60 Å", "Ga": "4 Sr at 3.57 Å and 8 La at 3.60 Å [cuboctahedron]", "N": "4 La at 2.53 Å and 2 Sr at 2.57 Å [NLa₄Sr₂ octahedron]"}, "lowest_mixture_of_other_formulas": [{"formula": "La3GaN", "space_group": "Imma", "share_of_atoms": 0.333, "formation_energy_eV_per_atom": -0.98, "structure_is_by_analogy": true}, {"formula": "LaN", "space_group": "I4mm", "share_of_atoms": 0.267, "formation_energy_eV_per_atom": -1.593, "structure_is_from": "our own calculations"}, {"formula": "LaGa2", "space_group": "P6/mmm", "share_of_atoms": 0.2, "formation_energy_eV_per_atom": -0.825, "structure_is_from": "the Materials Project"}, {"formula": "Sr", "share_of_atoms": 0.2}], "energy_above_that_mixture_meV_per_atom": 54}, "structure": {"cell": {"a": 5.056, "c": 5.131}, "sites": [["Sr", "1a", 0, 0, 0], ["La", "2e", 0, 0.5, 0.5], ["Ga", "1c", 0.5, 0.5, 0], ["N", "1b", 0, 0, 0.5]], "relaxed_in": "r²SCAN+rVV10", "before_relaxation": {"source": "a calculated one from the Alexandria database", "space_group": "P4/mmm", "cell": {"a": 5.072, "c": 5.194}, "sites": [["Sr", "1a", 0, 0, 0], ["La", "2e", 0, 0.5, 0.5], ["Ga", "1c", 0.5, 0.5, 0], ["N", "1b", 0, 0, 0.5]]}}, "notes_on_the_results": {"notes": ["The formation energy is relative to fcc Sr (ferromagnetic in r²SCAN+rVV10, unlike the real metal; the moments lower that metal by about 8 meV per Sr atom), double hcp La, α-Ga and N₂ molecules.", "The LaN in the mixture lies 10 meV per atom below a measured form, which is in space group Fm-3m (COD 1537959).", "No lower state came from starting with parallel spins."], "on_the_method": {"known_error": "On compounds with a large volume per atom in our tests, it missed measured formation enthalpies by 0.06 eV per atom and volumes by 1.7% on average. Its competing phases and elements may have used any of our builds. Put on one zero, their energies agreed within 0.13 meV per atom in nine of ten, but about one magnetic run in fifty ended in another state."}}, "run_times": {"relaxation_and_ground_state": ["The learned potential PET-MAD, first guess at the structure, which DFT may not use (5 atoms): 12 s on 4 vCPUs (AMD EPYC).", "r²SCAN+rVV10 single point, 5 runs (5 atoms): from 8 s (250 k-points, spin-polarised, light settings) to 15 s (5×5×5 k-mesh, spin-polarised) on 4 vCPUs, summing to 51 s.", "r²SCAN+rVV10 relaxation (5 atoms, 288 k-points, 4 steps): 11 s on 4 vCPUs (Intel Xeon).", "r²SCAN+rVV10 single point with band energies (5 atoms, 320 k-points, bands at 168 k-points): 13 s on 4 vCPUs (AMD EPYC).", "Together these used 5.8 vCPU-minutes."]}}